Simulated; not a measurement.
{"material": "amorphous TeO₂", "defect": "S in place of O", "method": "These results are calculated by density functional theory, in the hybrid HSE06 unless a key names another functional. The film is modelled by 6 periodic cells, with no surface, which were chosen from 8 for a low energy and a wide gap. First the learned potential PET-MAD-S 1.6 quenched them from the melt at about 50 K/ps, with springs to keep hot anions from pairing. r²SCAN then aged each by keeping whichever of over 100 local disturbances lowered it, and r²SCAN+rVV10 relaxed it to zero stress. Plain r²SCAN then relaxed its atoms once more. Each site is a random O atom of a cell. The film only relaxes about the defect, and isn't melted or annealed with it, so an impurity that was there during growth may be bonded otherwise. Our plane-wave PAW DFT code relaxed each charge at fixed volume and spin, first in r²SCAN (500 eV) from distorted starts and from the neighbouring charges' structures, and then in HSE06 (450 eV) from the best of those, at Γ. Spin–orbit coupling and zero-point motion are left out. Charged cells have Kumagai and Oba's correction, and vertical levels that of Gake et al., both in our own code, with the film's dielectric constants from perturbation theory in r²SCAN, at Γ in one to three of its cells.", "known_error": "In our tests, mostly on vacancies, H and main-group guests in oxides and nitrides, a site's thermodynamic level in HSE06 moved by 0.05 eV in VASP at the same structures (root mean square), by 0.2 in a cell four times as large, and by 0.2 with 60% more starts, which moved a mean of six sites by 0.1. Most hardly moved, and a few by 1 eV or more. Those starts moved HSE06's vertical levels by 0.4 eV, and formation energies in both HSE06 and r²SCAN by 0.2, apart from two sites in Si₃N₄. Where we compared them, HSE06's gaps of such cells lay from about 1.5 eV under measured ones (SiO₂ and AlN) to about 1 over (Nb₂O₅), so whether a level near an edge is in a real film's gap isn't settled.", "check_against_measurements": "In HSE06, eleven vertical levels in amorphous oxides were 0.9 eV from measured absorption, photoemission and detrapping energies (root mean square), which misses our bar of 0.6, though an absorption also has the attraction that these leave out. The error in a change was 1.2 eV, against 2.1 for predicting none. HSE06's thermodynamic levels in two silicate glasses failed against redox potentials in melts: under 80% of pairs were in order, and changes were worse than predicting none. A melt compensates each charge and these cells don't, and the errors follow the defect's charge, by about 1 eV for each unit.", "definitions": "A level is the Fermi level at which two relaxed charges are equal in energy, whatever barrier lies between them. A vertical level keeps the atoms of its first charge, and has no attraction between electron and hole. Each method's edges are its own highest filled and lowest empty levels of the same cell with nothing added. They can be tail states, and they and the film's own traps can lie on the miscoordinated atoms that a fast quench leaves. U is the level at which a charge gains an electron less that at which it loses one. It is given only at sites where every carrier is on or beside the defect, so its mean needn't be the difference of the mean levels. A carrier counts as spread if under about half of it lies in a sphere of 15 atoms' volume. So small a cell can't hold a shallow, hydrogen-like state. A state with no unpaired electron is spin-restricted. Each method has its own state of each charge, which is the lowest that it found, except that one with a spread carrier has to be 0.7 eV lower to count, and one with a carrier trapped elsewhere 0.5 eV. Charges that weren't tried can be lower, as the film itself can trap further carriers. A bond is any contact within 0.45 Å of the covalent radii's sum that no third atom bridges at over 80°. Formation energies have the Fermi level at the method's own valence edge, and exchange atoms with orthorhombic S₈ and O₂ molecules. They leave out what the glass itself gained, where undoing the defect shows a gain. An atom's spin or share is that in its Voronoi cell.", "charges_tried": ["+2", "+1", "0", "−1"], "site": "1 of 6", "place_angstrom": [1.59, 7.94, 3.24], "bonds_of_the_O_that_was_there_in_r2scan": "Te at 1.84, Te at 2.39 Å", "the_host_cells_atoms_by_number_of_bonds_in_r2scan": {"O": {"1": 5, "2": 60, "3": 3}, "Te": {"3": 7, "4": 22, "5": 5}}, "structure_before_relaxing_made_from_the_r2scan_host": {"lattice_angstrom": [[11.894, 0.206, -0.217], [0.2, 11.79, -0.19], [-0.205, -0.193, 11.288]], "positions_angstrom": {"O1": [2.21, 4.46, 8.85], "O2": [6.53, 3.97, 1.9], "O3": [2.12, 2.69, 11.15], "O4": [11.1, 4.99, 8.81], "O5": [1.44, 1.17, 5.72], "O6": [6.13, 6.05, 4.78], "O7": [7.76, 10.68, 8.8], "O8": [3.47, 2.15, 4.01], "O9": [0.58, 11.64, 7.72], "O10": [4.04, 11.65, 2.13], "O11": [8.65, 6.11, 3.17], "O12": [6.96, 3.27, 10.67], "O13": [4.02, 6.39, 2.99], "O14": [11.91, 0.46, 3.12], "O15": [9.44, 11.64, 6.74], "O16": [11.29, 5.14, 3.7], "O17": [0.77, 2.65, 7.85], "O18": [10.37, 1.85, 8.34], "O19": [0.16, 1.11, 0.31], "O20": [1.53, 3.84, 5.08], "O21": [10.09, 8.66, 6.51], "O22": [5.46, 8.02, -0.39], "O23": [8.98, 9.39, 4.26], "O24": [7.73, 1.47, 8.66], "O25": [0.63, 7.56, 5.93], "O26": [10.71, 2.7, 3.74], "O27": [9.39, 2.39, 10.83], "O28": [6.33, 3.64, 8.11], "O29": [0.35, 8.3, 0.06], "O30": [11.64, 10.17, 4.73], "O31": [12.02, 7.44, 8.4], "O32": [8.0, 5.2, 6.69], "O33": [4.45, 2.4, 1.49], "O34": [3.13, 10.97, 8.52], "O35": [6.31, 9.31, 4.56], "O36": [0.74, 5.66, 11.02], "O37": [1.7, 5.24, 2.71], "O38": [11.4, 3.94, 1.26], "O39": [2.45, 9.65, 5.96], "O40": [6.12, 10.71, 0.48], "O41": [1.03, 10.29, 10.0], "O42": [5.08, 10.09, 6.92], "O43": [4.25, 8.02, 4.93], "O44": [8.81, 5.07, 0.49], "O45": [7.54, 7.85, 6.52], "O46": [4.6, 9.09, 2.47], "O47": [10.01, 6.34, 5.62], "O48": [10.79, 3.91, 6.27], "O49": [5.95, 3.59, 5.44], "O50": [4.11, 0.69, 6.38], "O51": [7.52, 6.53, 9.45], "O52": [8.77, 10.65, 0.3], "O53": [3.41, 1.8, 8.74], "O54": [6.19, 1.81, 3.61], "O55": [4.81, 6.1, 9.04], "O56": [1.64, 10.48, 1.33], "O57": [2.61, 7.63, 10.27], "O58": [3.59, 5.32, 0.14], "O59": [3.02, 0.16, 11.17], "O60": [7.55, 11.6, 4.53], "O61": [8.55, 2.24, 5.02], "O62": [9.66, 8.86, 9.7], "O63": [9.25, 0.77, 2.26], "O64": [7.17, 1.32, 0.73], "O65": [2.77, 7.43, 7.61], "O66": [7.71, 7.5, 0.85], "O67": [11.44, 9.77, 2.12], "Te68": [6.1, 5.13, 6.54], "Te69": [9.26, 6.58, 1.53], "Te70": [10.16, 0.87, 3.9], "Te71": [7.91, 9.32, 10.11], "Te72": [1.35, 8.66, 7.29], "Te73": [10.76, 8.46, 4.71], "Te74": [4.12, 7.83, 9.1], "Te75": [2.84, 1.34, 1.45], "Te76": [12.37, 4.76, 7.45], "Te77": [7.64, 11.56, 1.57], "Te78": [4.21, 9.98, 5.25], "Te79": [1.49, 0.18, 9.62], "Te80": [2.44, 6.72, 0.54], "Te81": [5.63, 7.49, 3.6], "Te82": [6.3, 6.21, 10.78], "Te83": [2.8, 2.44, 5.76], "Te84": [0.64, 3.61, 3.24], "Te85": [5.13, 3.34, 3.06], "Te86": [1.01, 10.26, 3.34], "Te87": [6.88, 1.57, 5.43], "Te88": [11.19, 6.9, 9.94], "Te89": [11.53, 1.53, 6.77], "Te90": [3.37, 3.54, 10.01], "Te91": [9.76, 4.54, 4.77], "Te92": [4.47, 0.24, 8.17], "Te93": [7.79, 9.93, 5.64], "Te94": [7.96, 3.34, 9.02], "Te95": [9.04, 7.0, 7.18], "Te96": [11.92, 10.37, 0.14], "Te97": [2.41, 6.52, 4.06], "Te98": [9.42, 11.98, 8.54], "Te99": [8.15, 3.11, 1.05], "Te100": [4.36, 10.14, 0.96], "Te101": [11.28, 2.83, 10.88], "S102": [1.59, 7.94, 3.24]}}, "gap_in_hse06_ev": 4.0, "gap_in_r2scan_ev": 3.18, "levels": [{"charges": "+2/+1", "above_valence_edge_in_hse06_ev": 1.91, "below_conduction_edge_in_hse06_ev": 2.09, "above_valence_edge_in_r2scan_ev": 1.25}, {"charges": "+1/0", "above_valence_edge_in_hse06_ev": 0.9, "below_conduction_edge_in_hse06_ev": 3.1, "above_valence_edge_in_r2scan_ev": 0.49}, {"charges": "0/−1", "above_valence_edge_in_hse06_ev": 3.26, "below_conduction_edge_in_hse06_ev": 0.74, "above_valence_edge_in_r2scan_ev": 2.7, "notes_on_hse06": ["Here the spin changes on the atoms beside the S, and hardly on the S itself."]}, {"charges": "+2/0", "above_valence_edge_in_hse06_ev": 1.41, "below_conduction_edge_in_hse06_ev": 2.59, "above_valence_edge_in_r2scan_ev": 0.87}], "vertical_levels": [{"from_charge": "+1", "to_charge": "0", "above_valence_edge_in_hse06_ev": 2.1, "below_conduction_edge_in_hse06_ev": 1.9}, {"from_charge": "0", "to_charge": "+1", "above_valence_edge_in_hse06_ev": -0.04, "below_conduction_edge_in_hse06_ev": 4.04, "notes_on_hse06": ["Here it lies within the valence band."]}, {"from_charge": "−1", "to_charge": "0", "above_valence_edge_in_hse06_ev": 1.31, "below_conduction_edge_in_hse06_ev": 2.7}], "u_by_charge_in_hse06_ev": {"+1": -1.01, "0": 2.36}, "states_in_hse06": [{"charge": "+2", "unpaired_electrons": 0, "carriers": "on or beside the defect", "lowest_of_the_charges_tried_at_fermi_levels": "below 1.41 eV", "formation_energy_in_r2scan_ev": 0.5, "correction_included_in_hse06_ev": 0.38, "bonds_of_the_added_S": "O at 1.72, Te at 2.87 Å", "new_bonds_between_anions": ["O67–S102 at 1.72 Å"], "other_minima": [{"uncorrected_energy_over_this_in_hse06_ev": 0.06, "unpaired_electrons": 0}], "unpaired_electrons_tried_in_either_method": [0, 2], "starts": {"HSE06": 2, "r²SCAN": 21}, "largest_force_ev_per_angstrom": 0.025, "relaxed_positions_of_atoms_that_moved_over_0.15_angstrom": {"O1": [2.13, 4.75, 8.95], "O3": [2.08, 2.9, 11.23], "O4": [11.1, 5.05, 9.0], "O5": [1.32, 2.22, 5.45], "O8": [3.61, 2.27, 4.03], "O9": [1.16, 12.05, 7.4], "O11": [8.88, 6.03, 3.2], "O13": [3.99, 6.16, 3.1], "O14": [11.74, 0.27, 3.08], "O16": [11.45, 4.88, 3.95], "O17": [0.78, 2.86, 8.01], "O18": [10.57, 1.69, 8.41], "O20": [2.95, 4.65, 5.35], "O24": [7.81, 1.53, 8.53], "O26": [10.61, 2.56, 3.71], "O29": [0.52, 8.54, -0.24], "O36": [0.79, 5.91, 11.0], "O37": [1.71, 4.84, 2.83], "O38": [11.41, 3.78, 1.31], "O39": [2.43, 9.71, 5.81], "O41": [1.03, 10.57, 9.77], "O42": [5.04, 10.11, 6.75], "O46": [4.47, 9.05, 2.37], "O48": [10.72, 3.87, 6.41], "O50": [3.9, 0.61, 6.19], "O53": [3.36, 1.6, 8.62], "O57": [2.62, 7.84, 9.98], "O58": [3.48, 5.66, 0.18], "O59": [3.13, 0.32, 11.13], "O63": [9.13, 0.66, 2.43], "O65": [2.83, 7.49, 7.43], "O66": [7.44, 7.29, 1.0], "O67": [11.61, 9.19, 2.18], "Te70": [9.98, 0.8, 4.06], "Te72": [1.42, 8.72, 7.17], "Te74": [4.2, 7.84, 8.92], "Te76": [12.38, 4.97, 7.64], "Te78": [4.21, 9.93, 5.07], "Te79": [1.81, 0.52, 9.38], "Te80": [2.33, 7.25, 0.4], "Te83": [3.11, 2.61, 5.8], "Te84": [0.43, 3.28, 3.18], "Te89": [11.62, 1.81, 6.79], "Te90": [3.25, 3.98, 10.25], "Te92": [4.5, 0.15, 7.94], "Te96": [12.06, 10.71, -0.24], "Te97": [2.42, 6.01, 4.16], "Te101": [11.28, 2.67, 10.85], "S102": [0.35, 7.39, 2.47]}}, {"charge": "+1", "unpaired_electrons": 1, "carriers": "on or beside the defect", "formation_energy_in_r2scan_ev": 1.76, "correction_included_in_hse06_ev": 0.12, "bonds_of_the_added_S": "Te at 2.53, Te at 2.74 Å", "atoms_with_most_spin": [{"atom": "S102", "spin": 0.55}, {"atom": "Te97", "spin": 0.16, "from_the_added_atom_angstrom": 2.5, "bonds": "O at 1.90, O at 1.90, O at 1.93, S at 2.53 Å"}, {"atom": "O20", "spin": 0.14, "from_the_added_atom_angstrom": 4.4, "bonds": "Te at 1.93, Te at 2.07 Å"}], "other_minima": [{"uncorrected_energy_over_this_in_hse06_ev": 0.32, "unpaired_electrons": 1}], "unpaired_electrons_tried_in_either_method": [1], "starts": {"HSE06": 2, "r²SCAN": 17}, "largest_force_ev_per_angstrom": 0.024, "relaxed_positions_of_atoms_that_moved_over_0.15_angstrom": {"O2": [6.57, 4.06, 1.75], "O4": [11.24, 5.0, 8.92], "O5": [1.39, 2.72, 5.39], "O6": [6.23, 6.19, 4.74], "O8": [3.78, 2.23, 4.1], "O9": [0.75, 11.67, 7.68], "O11": [8.9, 5.92, 3.12], "O14": [11.89, 0.43, 3.35], "O15": [9.83, 11.63, 7.11], "O16": [11.52, 4.82, 4.05], "O17": [0.66, 2.5, 8.02], "O18": [10.4, 1.77, 8.7], "O20": [3.37, 4.79, 5.37], "O26": [10.58, 2.56, 3.87], "O27": [9.42, 2.29, 10.97], "O36": [0.92, 5.76, 11.06], "O37": [1.95, 4.55, 3.01], "O38": [11.41, 3.82, 1.47], "O42": [5.0, 10.18, 6.79], "O44": [8.95, 4.99, 0.41], "O46": [4.43, 9.08, 2.47], "O48": [10.65, 3.83, 6.51], "O49": [6.1, 3.68, 5.34], "O50": [3.6, 0.65, 6.34], "O51": [7.53, 6.78, 9.45], "O54": [6.43, 1.96, 3.5], "O55": [4.88, 6.17, 8.9], "O57": [2.65, 7.65, 10.08], "O58": [3.72, 5.35, 0.03], "O61": [8.55, 2.17, 5.38], "O62": [9.64, 8.84, 9.86], "O66": [7.61, 7.31, 0.91], "O67": [11.31, 9.92, 2.0], "Te68": [6.1, 5.22, 6.42], "Te70": [10.08, 0.72, 4.02], "Te76": [12.39, 4.57, 7.51], "Te78": [4.06, 9.98, 5.16], "Te80": [2.67, 6.83, 0.42], "Te83": [3.21, 2.77, 5.78], "Te84": [0.5, 3.16, 3.36], "Te85": [5.25, 3.43, 2.98], "Te88": [11.34, 6.91, 9.96], "Te89": [11.25, 1.4, 7.06], "Te91": [9.79, 4.48, 4.94], "Te92": [4.38, 0.25, 8.0], "Te97": [2.5, 5.98, 4.13], "Te98": [9.32, 11.91, 8.87], "S102": [0.93, 7.49, 2.84]}}, {"charge": "0", "unpaired_electrons": 0, "lowest_of_the_charges_tried_at_fermi_levels": "above 1.41 eV and below 3.26 eV", "formation_energy_in_r2scan_ev": 2.24, "bonds_of_the_added_S": "Te at 2.29, Te at 2.80 Å", "unpaired_electrons_tried_in_either_method": [0], "starts": {"HSE06": 1, "r²SCAN": 13}, "largest_force_ev_per_angstrom": 0.025, "relaxed_positions_of_atoms_that_moved_over_0.15_angstrom": {"O14": [11.79, 0.59, 3.19], "O20": [1.47, 3.71, 5.17], "O36": [0.88, 5.76, 11.04], "O37": [1.92, 4.83, 2.78], "O51": [7.59, 6.75, 9.46], "O55": [4.93, 6.23, 8.92], "O56": [1.57, 10.66, 1.33], "O58": [3.72, 5.29, -0.01], "O63": [9.13, 0.84, 2.35], "O65": [2.86, 7.54, 7.55], "O67": [11.35, 9.96, 2.05], "Te70": [10.0, 0.92, 3.99], "Te80": [2.66, 6.73, 0.43], "Te84": [0.62, 3.42, 3.34], "Te86": [0.9, 10.43, 3.33], "Te88": [11.32, 7.0, 9.98], "Te97": [2.48, 6.21, 4.04], "S102": [1.14, 7.68, 2.92]}}, {"charge": "−1", "unpaired_electrons": 1, "carriers": "on or beside the defect", "lowest_of_the_charges_tried_at_fermi_levels": "above 3.26 eV", "formation_energy_in_r2scan_ev": 4.94, "correction_included_in_hse06_ev": 0.01, "bonds_of_the_added_S": "Te at 2.28, Te at 2.81 Å", "atoms_with_most_spin": [{"atom": "Te97", "spin": 0.58, "from_the_added_atom_angstrom": 2.3, "bonds": "O at 1.96, S at 2.28 Å"}, {"atom": "S102", "spin": 0.1}, {"atom": "O13", "spin": 0.1, "from_the_added_atom_angstrom": 3.7, "bonds": "Te at 1.84 Å"}], "unpaired_electrons_tried_in_either_method": [1], "starts": {"HSE06": 1, "r²SCAN": 15}, "largest_force_ev_per_angstrom": 0.04, "relaxed_positions_of_atoms_that_moved_over_0.15_angstrom": {"O5": [1.46, 1.01, 5.82], "O6": [6.18, 5.89, 4.67], "O13": [4.45, 6.22, 2.58], "O14": [11.75, 0.58, 3.23], "O20": [1.39, 3.6, 5.13], "O26": [10.57, 2.72, 3.82], "O31": [12.1, 7.56, 8.47], "O35": [6.29, 9.52, 4.59], "O36": [0.87, 5.73, 11.09], "O37": [1.87, 4.8, 2.78], "O39": [2.48, 9.5, 5.83], "O43": [4.38, 7.91, 4.84], "O51": [7.59, 6.72, 9.43], "O53": [3.41, 1.67, 8.65], "O55": [4.92, 6.25, 8.96], "O56": [1.57, 10.68, 1.37], "O58": [3.73, 5.2, -0.04], "O60": [7.68, 11.69, 4.57], "O62": [9.7, 8.89, 9.86], "O63": [9.1, 0.83, 2.38], "O67": [11.35, 9.97, 2.08], "Te70": [9.96, 0.92, 4.03], "Te78": [4.29, 9.83, 5.11], "Te80": [2.69, 6.6, 0.56], "Te81": [5.66, 7.31, 3.45], "Te84": [0.56, 3.37, 3.29], "Te86": [0.89, 10.44, 3.36], "Te88": [11.35, 7.0, 10.02], "Te90": [3.42, 3.43, 9.89], "Te92": [4.45, 0.11, 8.06], "Te97": [2.2, 6.11, 4.2], "S102": [1.12, 7.67, 2.94]}}]}